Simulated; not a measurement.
{"formula": "Sr2Al3Ge", "space_group": "Pmm2", "property": "electric field gradients and quadrupole couplings", "method": {"name": "r²SCAN", "program": "dft", "known_error": "In our tests on 74 crystals, 83 quadrupole couplings of various elements lay typically 10% from the measured ones, and within 25% four times in five, though small ones can be far off."}, "notes": ["The gradients are for atoms at rest. Vzz is the tensor's principal value of largest size. A coupling is the size of eQVzz/h, for the isotope's tabulated quadrupole moment Q (Stone, IAEA, INDC(NDS)-0833, 2021). A site's number counts its element's sites in the structure's order."], "caution": "Some of these results are doubtful; see the notes after them.", "values": {"sites": {"Sr1": {"Vzz_1e21_V_per_m2": -0.89, "asymmetry": 0.52, "isotope": "87Sr", "quadrupole_coupling_size_MHz": 6.54, "highest_NQR_line_MHz": 1.07}, "Sr2": {"Vzz_1e21_V_per_m2": -1.2, "asymmetry": 0.17, "isotope": "87Sr", "quadrupole_coupling_size_MHz": 8.87, "highest_NQR_line_MHz": 1.47}, "Al1": {"Vzz_1e21_V_per_m2": -1.23, "asymmetry": 0.02, "Vzz_axis": "along c (towards a neighbouring Al)", "isotope": "27Al", "quadrupole_coupling_size_MHz": 4.37, "highest_NQR_line_MHz": 1.31}, "Al2": {"Vzz_1e21_V_per_m2": 2.13, "asymmetry": 0.3, "Vzz_axis": "along b", "isotope": "27Al", "quadrupole_coupling_size_MHz": 7.56, "highest_NQR_line_MHz": 2.23}, "Al3": {"Vzz_1e21_V_per_m2": -2.12, "asymmetry": 0.97, "isotope": "27Al", "quadrupole_coupling_size_MHz": 7.53, "highest_NQR_line_MHz": 2.0}, "Ge": {"Vzz_1e21_V_per_m2": -1.77, "asymmetry": 0.75, "isotope": "73Ge", "quadrupole_coupling_size_MHz": 8.39, "highest_NQR_line_MHz": 1.33}}}, "structure": {"cell": {"a": 4.408, "b": 4.818, "c": 7.608}, "sites": [["Sr", "1a", 0, 0, 0], ["Sr", "1c", 0.5, 0, 0.4922], ["Al", "1b", 0, 0.5, 0.3294], ["Al", "1b", 0, 0.5, 0.6658], ["Al", "1d", 0.5, 0.5, 0.8311], ["Ge", "1d", 0.5, 0.5, 0.161]], "relaxed_in": "r²SCAN", "starting_structure": "a calculated one from the Alexandria database"}, "ground_state": {"method": "r²SCAN", "program": "dft", "energy_above_hull_meV_per_atom": 29, "magnetic_order": "none"}, "notes_on_the_results": {"notes": ["By Löwdin's projections, Al1's p orbital along the axis of Vzz holds 0.74 electrons, and the two across it 0.74 each on average; Al2's p orbital along the axis of Vzz holds 0.82 electrons, and the two across it 0.81 each on average; Al3's p orbital along the axis of Vzz holds 0.81 electrons, and the two across it 0.75 each on average. These counts move charge from anions to cations, so they compare only between sites with like neighbours, and to about 0.03 electron. In our tests an imbalance of under 0.2 electron followed the gradient poorly.", "At Sr1, Sr2 and Ge, a coarser mesh of k-points may change the gradient by up to a quarter, or by 0.04 × 10²¹ V/m² where it is small.", "Where the asymmetry is near 1, Vzz's sign and axis say little.", "The remaining notes are on the crystal's structure and ground state.", "Learned potentials relaxed some other structures of this formula and put them higher, and DFT didn't calculate them, so one may still be lower."]}, "run_times": {"this_property": ["r²SCAN single point with electric field gradients (6 atoms, 2,464 k-points): 17 s on 16 vCPUs (AMD EPYC).", "r²SCAN single point with electric field gradients (6 atoms, 1,176 k-points): 22 s on 4 vCPUs (AMD EPYC).", "r²SCAN single point (6 atoms, 560 k-points): 22 s on 4 vCPUs (AMD EPYC).", "Together these used 7.5 vCPU-minutes."]}}